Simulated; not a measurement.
{"formula": "LiCuNp2O2Te2", "space_group": "P-4m2", "property": "relaxed structure and formation energy", "method": {"name": "r²SCAN", "program": "dft", "known_error": "On compounds of Pa to Cm in our tests, with or without rVV10, it missed over 50 measured formation enthalpies by 0.07 to 0.08 eV per atom and 147 volumes by 2.2% on average. Its competing phases and elements may have used any of our builds."}, "notes": ["A learned potential took the relaxation's first steps, and DFT finished it. No distortion of lower symmetry was looked for, except any that an order of spins or orbitals brings, so the crystal may be unstable against one.", "The values with spin–orbit coupling rest on a further run, with no atom moved and the spins started along c. All the others leave it out. With Pa to Cm we haven't tested the coupling's effect on the formation energy against measurement, and it can differ much between functionals and between programs.", "In our tests the cohesive energies of 22 transition metals missed by 0.4 eV per atom on average, and a compound carries its elements' errors in proportion.", "In our tests the cohesive energies of Th to Cm missed by up to 1 eV per atom.", "A label such as O1 counts that element's sites, in the structure's order.", "Our list of phases has no other structure of this formula, so none was compared.", "A partly filled 5f shell has several states in r²SCAN, and a calculation can end in one that is up to 0.1 eV per atom above the lowest, with another gap and another ranking of the magnetic orders.", "The moments on neptunium are the spins alone, without the orbital moment, which opposes the spin and is usually as large or larger. The real moments on neptunium, and their order, may be quite different, or they may vanish.", "Neptunium has no stable isotope, so this crystal is radioactive.", "With spin–orbit coupling a gap in r²SCAN is usually too narrow, so it needn't be nearer the real one than the gap without.", "r²SCAN can choose the wrong magnetic order, or give one to a crystal that really has none."], "structure": {"cell": {"a": 4.104, "c": 9.433}, "sites": [["Li", "1a", 0, 0, 0], ["Cu", "1b", 0.5, 0.5, 0], ["Np", "2g", 0, 0.5, 0.3744], ["O", "1c", 0.5, 0.5, 0.5], ["O", "1d", 0, 0, 0.5], ["Te", "2g", 0, 0.5, 0.8199]], "relaxed_in": "r²SCAN", "before_relaxation": {"source": "a calculated one from the Open Quantum Materials Database", "space_group": "P-4m2", "cell": {"a": 4.14, "c": 9.455}, "sites": [["Li", "1a", 0, 0, 0], ["Cu", "1b", 0.5, 0.5, 0], ["Np", "2g", 0, 0.5, 0.3735], ["O", "1c", 0.5, 0.5, 0.5], ["O", "1d", 0, 0, 0.5], ["Te", "2g", 0, 0.5, 0.8207]]}}, "values": {"formation_energy_eV_per_atom": -2.059, "energy_above_hull_meV_per_atom": 14, "cohesive_energy_eV_per_atom": 5.11, "band_gap_eV": 1.42, "gap_is_direct": true, "least_direct_gap_eV": 1.42, "density_g_per_cm3": 8.7, "volume_Å3_per_atom": 19.86, "magnetic_order": "antiferromagnetic", "kind_of_order_is_decided_in_this_method": true, "net_moment_μB_per_formula_unit": 0.0, "formation_energy_with_spin_orbit_eV_per_atom": -2.004, "band_gap_with_spin_orbit_eV": 1.28, "dimensions_of_bonding": 3, "is_polar": false, "nearest_neighbours_Å": {"Np–O": 2.37, "Cu–Te": 2.66, "Li–Te": 2.66}, "neighbours": {"Li": "4 Te at 2.66 Å and 4 Cu at 2.90 Å [LiTe₄ tetrahedron, angles 101 to 114°]", "Cu": "4 Te at 2.66 Å and 4 Li at 2.90 Å [CuTe₄ tetrahedron, angles 101 to 114°]", "Np": "4 O at 2.37 Å and 4 Te at 3.43 Å [NpO₄Te₄ square antiprism]", "O1": "4 Np at 2.37 Å", "O2": "4 Np at 2.37 Å", "Te": "2 Li at 2.66 Å, 2 Cu at 2.66 Å and 4 Np at 3.43 Å"}, "shortest_distances_of_other_pairs_Å": {"Np–Np": 3.75}, "lowest_mixture_of_other_formulas": [{"formula": "Np2O2Te", "space_group": "I4/mmm", "share_of_atoms": 0.625, "formation_energy_eV_per_atom": -2.935, "structure_is_by_analogy": true}, {"formula": "Li2Te", "space_group": "Fm-3m", "share_of_atoms": 0.188, "formation_energy_eV_per_atom": -1.196, "structure_is_from": "the Materials Project"}, {"formula": "Cu7Te4", "space_group": "P-3m1", "share_of_atoms": 0.172, "formation_energy_eV_per_atom": -0.081, "structure_is_from": "OQMD"}, {"formula": "Cu", "share_of_atoms": 0.016}], "energy_above_that_mixture_meV_per_atom": 14}, "notes_on_the_results": {"notes": ["The hull is built from a list of measured and predicted phases of these elements, in the same method. Most of those were relaxed by a learned potential and then loosely by DFT, which in a few left the potential's cell as it was. Where a further search of such a phase's structure and magnetic order ended lower and lowers the hull, that result counts.", "Through its 4 Te, Li shares edges with 4 Cu and 4 Np, and corners with 4 Li (Li–Te–Li 101°) and 8 Np. Through its 4 Te, Cu shares edges with 4 Li and 4 Np, and corners with 4 Cu (Cu–Te–Cu 101°) and 8 Np. Through its 4 O and 4 Te, Np shares faces with 4 Np, edges with 2 Li, 2 Cu and 4 Np, and corners with 4 Li, 4 Cu and 4 Np.", "The formation energy is relative to bcc Li, fcc Cu, α-Np, O₂ molecules and trigonal Te.", "Its gap is called direct or indirect in the zone of the magnetic cell, which is twice as large as the crystal's primitive cell and folds its bands. r²SCAN puts the filled 5f levels of neptunium too high and the empty ones too low, so the real gap may be much wider than r²SCAN's."]}, "run_times": {"relaxation_and_ground_state": ["The learned potential PET-OMat, first guess at the structure, which DFT may not use (8 atoms): 7 s on 4 vCPUs (Intel Xeon).", "r²SCAN single point, 9 runs (spin-polarised): from 44 s (8 atoms, 64 k-points) to 2.1 min (8 atoms, 256 k-points) on 4 vCPUs (Intel Xeon), summing to 11 min.", "r²SCAN single point, 3 runs (spin-polarised): from 57 s (32 atoms, 32 k-points, light settings) to 2.1 min (16 atoms, 120 k-points) on 16 vCPUs (Intel Xeon), summing to 5.2 min.", "r²SCAN relaxation (8 atoms, 128 k-points, spin-polarised, 7 steps): 4.3 min on 4 vCPUs (Intel Xeon).", "r²SCAN relaxation (16 atoms, 36 k-points, spin-polarised, 7 steps): 2.5 min on 16 vCPUs (Intel Xeon).", "r²SCAN single point with band energies, 2 runs (16 atoms, 120 k-points, spin-polarised): 83 s (bands at 28 k-points) and 3.5 min (bands at 67 k-points) on 16 vCPUs.", "r²SCAN single point with band energies (16 atoms, 24 k-points, bands at 13 k-points, spin-polarised): 3.2 min on 4 vCPUs (Intel Xeon).", "r²SCAN+SOC single point with band energies, 2 runs (16 atoms, 24 k-points): 5.2 min (bands at 13 k-points) and 43 min (with a search for the band edges over many further k-points) on 16 vCPUs (Intel Xeon).", "Together these used 17 vCPU-hours."]}}